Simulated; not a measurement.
{"formula": "Cu2MgSiTe3S", "space_group": "Cm", "property": "lattice thermal conductivity", "of": {"temperature_K": 600}, "method": {"name": "the phonons' Boltzmann equation with three-phonon, four-phonon and isotope scattering, and wave-like tunnelling between branches, on forces from r²SCAN+rVV10", "program": "The DFT code, phono3py 4.13 and FourPhonon 1.3, with our own scripts for the force constants", "known_error": "In our test of r²SCAN near 300 K on 7 crystals with such strongly damped phonons, it was typically a factor of 1.4 from the measured value, and mostly too low."}, "notes": ["Te and S are ordered here on sites with like surroundings, over which a real sample may mix them at random. The conductivity is the ordered model's. Scattering by disorder is left out, so the disordered alloy's may be several times lower, above all where it mixes unlike masses.", "The conductivity is a mean over directions, for the perfect lattice as it is at 0 K, whether or not that survives to this temperature.", "The force constants were fitted to the forces in 178 randomly displaced supercells, with Born charges found by perturbation theory with r²SCAN.", "The strongest bonds set the cubic forces' share, which says little of a loosely held atom.", "The carriers' medians are weighted by the heat that each mode carries, and that of the free path needn't be the product of the other two. These medians follow whichever modes still carry the heat, so more scattering can raise them.", "Branches are counted from the lowest at each wavevector.", "The phonons' mesh has 1,458 wavevectors, and a listed mode's share of the heat is that of all its equivalent wavevectors together. The modes nearest Γ also stand for the longer waves that the mesh misses, so their shares, and those of the lowest frequencies, depend on the mesh. The four-phonon rates are sampled at random, so the lifetime and share of a mode that is scattered mostly that way can be far off.", "Tunnelling between branches is in the conductivity, and is left out of the shares of the heat and of the medians.", "The grains' walls are taken to scatter every phonon. The values by axis within one grain have the bulk crystal's tunnelling.", "An element's sites are numbered in the order in which the structure lists them.", "Wavevectors q are in the reciprocal axes of the conventional cell.", "The values leave out spin–orbit coupling.", "The remaining notes are on the crystal's structure and ground state.", "r²SCAN+rVV10 puts Cu's and Ag's filled d levels too high, so such a compound's gap is typically 0.6 to 1.1 eV too narrow, and can close."], "caution": "Some of these results are doubtful; see the notes after them.", "structure": {"cell": {"a": 8.384, "b": 8.391, "c": 6.968, "beta": 125.8}, "sites": [["Cu", "4b", 0, 0.225, 0], ["Mg", "2a", 0.4545, 0, 0.4455], ["Si", "2a", 0.0048, 0, 0.4664], ["Te", "2a", 0.6314, 0, 0.2041], ["Te", "4b", 0.1253, 0.2365, 0.7413], ["S", "2a", 0.0916, 0, 0.2256]], "relaxed_in": "r²SCAN+rVV10", "starting_structure": "a calculated one from the Open Quantum Materials Database"}, "values": {"conductivity_W_per_m_K": 2.1, "conductivity_by_axis_W_per_m_K": {"a": 2.4, "b": 2.1, "c": 2.1}, "principal_conductivities_W_per_m_K": [2.0, 2.1, 2.4], "isotopically_pure_conductivity_W_per_m_K": 2.2, "conductivity_in_100_nm_grains_W_per_m_K": 1.3, "conductivity_by_axis_within_one_100_nm_grain_W_per_m_K": {"a": 1.6, "b": 1.3, "c": 1.3}, "frequency_below_which_heat_is_carried_in_100_nm_grains_cm-1": {"50%": 38, "90%": 84}, "percent_of_heat_by_the_lowest_three_branches_in_100_nm_grains": 77, "lattice_thermal_diffusivity_mm2_per_s": 1.3, "isochoric_heat_capacity_MJ_per_m3_K": 1.63, "heat_carriers": {"median_free_path_nm": 55, "median_speed_km_per_s": 2.0, "median_lifetime_ps": 23, "percent_of_heat_capacity_that_carries_half_the_heat": 0.46}, "frequency_below_which_heat_is_carried_cm-1": {"50%": 30, "90%": 68}, "percent_of_heat_by_frequency_cm-1": {"0 to 20": 25, "20 to 30": 26, "30 to 40": 19, "40 to 50": 14, "50 to 60": 4, "60 to 70": 3, "70 to 80": 3, "80 to 90": 1, "90 to 100": 1, "over 100": 4}, "percent_of_heat_by_branch": {"1": 34, "2": 31, "3": 21, "4": 2, "5": 2, "6": 2, "7 to 24": 7}, "modes_that_carry_the_most_heat": [{"branch": 1, "at": "q = (1/9, 1/9, 0)", "equivalent_wavevectors": 4, "frequency_cm-1": 14, "speed_km_per_s": 2.5, "lifetime_ps": 84, "percent_of_heat": 2.2}, {"branch": 1, "at": "q = (1/9, 1/9, −1/9)", "equivalent_wavevectors": 4, "frequency_cm-1": 14, "speed_km_per_s": 2.3, "lifetime_ps": 92, "percent_of_heat": 2.2}, {"branch": 2, "at": "q = (0, 1/9, 0)", "equivalent_wavevectors": 2, "frequency_cm-1": 12, "speed_km_per_s": 2.6, "lifetime_ps": 140, "percent_of_heat": 2.2}, {"branch": 3, "at": "q = (0, 1/9, 0)", "equivalent_wavevectors": 2, "frequency_cm-1": 19, "speed_km_per_s": 4.3, "lifetime_ps": 55, "percent_of_heat": 2.2}, {"branch": 3, "at": "q = (1/9, 1/9, −1/9)", "equivalent_wavevectors": 4, "frequency_cm-1": 30, "speed_km_per_s": 4.1, "lifetime_ps": 29, "percent_of_heat": 2.1}, {"branch": 3, "at": "q = (1/9, 0, 0)", "equivalent_wavevectors": 2, "frequency_cm-1": 25, "speed_km_per_s": 4.4, "lifetime_ps": 39, "percent_of_heat": 2.0}, {"branch": 1, "at": "q = (1/9, 0, 0)", "equivalent_wavevectors": 2, "frequency_cm-1": 10, "speed_km_per_s": 2.0, "lifetime_ps": 190, "percent_of_heat": 2.0}, {"branch": 3, "at": "q = (0, 0, 1/9)", "equivalent_wavevectors": 2, "frequency_cm-1": 26, "speed_km_per_s": 3.8, "lifetime_ps": 49, "percent_of_heat": 1.9}], "heat_capacity_weighted_anharmonic_linewidth_percent_of_frequency": 5.8, "that_linewidth_without_four_phonon_scattering_percent": 2.5, "cubic_forces_at_classical_thermal_displacements_percent_of_harmonic": 29, "four_phonon_percent_of_heat_carrying_phonons_scattering": 22, "tunnelling_percent_of_conductivity": 5}, "ground_state": {"method": "r²SCAN+rVV10", "program": "dft", "energy_above_hull_meV_per_atom": 87, "magnetic_order": "none"}, "notes_on_the_results": {"notes": ["The direction of the lowest principal value lies 3° from the normal to a and b.", "The conductivity would be 31% higher without four-phonon scattering, and 1% lower in the relaxation-time approximation.", "Our own correction for the longest sound waves, which phono3py's mesh samples poorly, gives 14% of the conductivity.", "Tunnelling isn't calculated again for the mean values without four-phonon scattering, with one isotope of each element and in grains, but is held at 0.12 W/(m K).", "By the fitted force constants, the lowest optical mode at Γ is 53 cm⁻¹, with 61% of its kinetic energy on Te (47% on Te2 and 14% on Te1) and 28% on Cu; and the lowest mode of the waves that double the cell, at q = (1, 0, 1/2), is 38 cm⁻¹, moving the atoms mostly along a, with 60% of its kinetic energy on Te (60% on Te2) and 40% on Cu. Under 40 cm⁻¹ the fit can be off by tens of cm⁻¹, and can hide a weak instability.", "At 600 K its phonons are strongly damped. Heat then also shifts their frequencies, which is left out, and can change the value by a third or more.", "A separate calculation of its harmonic spectrum, by frozen waves, found no imaginary mode at its own wavevectors."]}, "run_times": {"this_property": ["Drawing of randomly displaced supercells: 1 s on 4 vCPUs (Intel Xeon).", "r²SCAN+rVV10 single point, 136 runs: from 7 s (32 atoms, 2×2×2 k-mesh) to 26 s (40 atoms, 12 k-points) on 16 vCPUs (AMD EPYC), summing to 29 min.", "r²SCAN+rVV10 single point, 46 runs (24 atoms): from 15 s (9 k-points) to 37 s (12 k-points) on 4 vCPUs (AMD EPYC), summing to 18 min.", "r²SCAN DFPT permittivity and Born charges with their ground state (8 atoms, 120 k-points, further k-points of its own for the field's response): 58 s on 16 vCPUs (AMD EPYC).", "phono3py and FourPhonon, phonon Boltzmann transport with three-phonon scattering and randomly sampled four-phonon processes, after a fit of force constants to given forces (8 atoms, 1,458 three-phonon q-points): 5.8 min on 16 vCPUs (Intel Xeon).", "Together these used 11 vCPU-hours."]}}